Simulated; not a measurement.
{"formula": "AgBi3O2(PO4)2", "space_group": "P1", "property": "point defect", "of": {"defect": "N on O's site", "site": ["O", "1a", 0.2132, 0.5123, 0.7303]}, "method": {"name": "HSE06 supercell at one k-point, with the atoms held where r²SCAN left them after a search in PBEsol, and corrected for its size", "program": "VASP 6.6.1, with our DFT code for the band gap and the permittivities, and pydefect 0.10.1 for the correction", "known_error": "Only two deep acceptors' levels were checked, which were 0.06 and 0.13 eV deeper than measured; it binds localised holes less deeply than our study in r²SCAN, by up to 2 eV in the widest gaps."}, "notes": ["Only the nearest neighbours are listed, so longer bonds may be left out.", "In such a compound of Bi, HSE06's gap may be too wide as well as too narrow, and the levels' depths err with it.", "The remaining notes are on the crystal's structure and ground state.", "r²SCAN puts Cu's and Ag's filled d levels too high, so such a compound's gap is typically 0.8 to 1.5 eV too narrow, and can close.", "With spin–orbit coupling a gap in r²SCAN is usually too narrow, so it needn't be nearer the real one than the gap without."], "values": {"host_band_gap_eV": 3.72, "stable_charges": [0, -1], "further_charges_may_be_stable": true, "transition_levels": [{"charges": "0/-1", "above_valence_band_eV": 0.64, "below_conduction_band_eV": 3.08}]}, "structure": {"cell": {"a": 5.673, "b": 6.636, "c": 6.885, "alpha": 105.64, "beta": 109.56, "gamma": 99.34}, "sites": [["Ag", "1a", 0, 0, 0], ["Bi", "1a", 0.18, 0.5857, 0.072], ["Bi", "1a", 0.4304, 0.1922, 0.7336], ["Bi", "1a", 0.7499, 0.4104, 0.327], ["P", "1a", 0.3911, 0.6506, 0.6555], ["P", "1a", 0.8098, 0.9665, 0.4295], ["O", "1a", 0.2112, 0.6411, 0.4251], ["O", "1a", 0.2132, 0.5123, 0.7303], ["O", "1a", 0.3527, 0.3189, 0.064], ["O", "1a", 0.5036, 0.8876, 0.8157], ["O", "1a", 0.5965, 0.0818, 0.4408], ["O", "1a", 0.6054, 0.5406, 0.6436], ["O", "1a", 0.6696, 0.7254, 0.2754], ["O", "1a", 0.8249, 0.3502, 0.0138], ["O", "1a", 0.9751, 0.0839, 0.3334], ["O", "1a", 0.9912, 0.9746, 0.6555]], "relaxed_in": "r²SCAN", "starting_structure": "a guess, made by putting other elements into another crystal's structure, and relaxing or resizing it with learned potentials"}, "ground_state": {"method": "r²SCAN", "program": "our DFT code", "energy_above_hull_meV_per_atom": 5, "magnetic_order": "none"}, "notes_on_the_results": {"notes": ["Charges from +1 to −1 were calculated, in a supercell of 80 atoms whose images lie 10.8 Å apart. There, at one mean-value k-point, away from Γ, VASP relaxed ten defect structures with PBEsol, and then, with r²SCAN, the best at each charge that the defect held. A relaxation stops, often at its first step in the second functional, once it is predicted to gain under 4 meV more in the first or 8 meV in the second, and that gain is counted. One that runs out of steps may have up to 50 meV left. The size correction (after Kumagai and Oba) uses a static permittivity of 17 to 32 by axis. Of three sites it is on the one that is lowest at a charge of −1, by 0.05 and 0.30 eV in PBEsol. Its other charges were started only there, and on another site its levels may differ. Of the ten sites that O has, only three were calculated.", "VASP then ran HSE06 on two of the defect's structures and on the perfect cell, with the atoms held. Those are the states that were stable in r²SCAN or might become so, and the hybrid hasn't tested any other charge. The valence-band top is the perfect cell's highest level, moved by r²SCAN's step from its k-point to the true top, and the gap of 3.7 eV is HSE06's by our DFT code. These values leave out spin–orbit coupling, which narrows the ground state's gap by 0.46 eV.", "As the Fermi level rises through the gap, the defect's charge goes from 0 to −1. (0/−1) lies 0.64 eV above the valence-band top and 3.08 eV below the conduction-band bottom. No positive state was found to be stable in the gap (but no starting structure put a second hole into the first one's distortion).", "Counting from the valence-band top, the study from r²SCAN's energies, in the same gap, has (0/−1) at 1.22 eV. That study's energy at a charge of 0 isn't plain r²SCAN's, whose self-interaction tends to spread a carrier. The trapped hole's energy is taken from its orbital, as calculated in the same structure without that carrier.", "At a charge of −1, it has 1 P at 1.61 Å and 1 Bi at 2.22 Å, where O had 1 P at 1.56 Å and 1 Bi at 2.35 Å. At a charge of 0, with one unpaired electron and 52% of the atoms' spin on one Ag, it has 1 P at 1.62 Å and 2 Bi at 2.24 to 2.31 Å, where O had 1 P at 1.56 Å and 1 Bi at 2.35 Å.", "With self-interaction taken out, the study in r²SCAN traps a hole 1.22 eV from the valence-band top, at a charge of 0. Methods can differ by half an eV or more on such a carrier, even on one structure."]}, "run_times": {"this_property": ["Our DFT code, r²SCAN single point (16 atoms, 48 k-points): 19 s on 4 vCPUs (AMD EPYC).", "Our DFT code, HSE06 single point with band energies (16 atoms, 48 k-points, bands at 3 k-points): 3.0 min on 16 vCPUs (AMD EPYC).", "Our DFT code, r²SCAN single point with band energies (16 atoms, 100 k-points, bands at 4 k-points): 12 s on 16 vCPUs (AMD EPYC).", "Our DFT code, r²SCAN DFPT Γ-point phonons, permittivity and Born charges with their ground state (16 atoms, 80 k-points, further k-points of its own for the field's response): 92 s on 16 vCPUs (AMD EPYC).", "pydefect, finite-size charge corrections, 19 runs: 2 to 4 s each on 4 vCPUs (AMD EPYC), summing to 55 s.", "Its runs, timed or not, include those on the perfect crystal, and the semilocal search for the defect's structures."]}}